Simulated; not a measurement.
{"formula": "K2CaCdSb2", "space_group": "P-4m2", "property": "refractive index and optical absorption", "method": {"name": "r²SCAN+rVV10 by independent particles, moved to HSE06's gap, without excitons, local fields, phonons or spin–orbit coupling", "program": "dft", "known_error": "In our tests on 54 crystals with direct gaps over 1.2 eV, it missed the refractive index measured below the gap by 3% on average, while Abbe numbers were about a quarter too high, and absorption near the edge was often only half the measured."}, "notes": ["If p, d or f levels of Sb form a band edge, spin–orbit coupling mixes them, which can shrink the spread between polarisations.", "The onsets share the error of HSE06's gap. In our tests on 150 semiconductors to which it gave 1 to 4 eV, HSE06 missed the measured gap by 0.3 eV on average, and was up to about 1 eV too narrow in ionic ones.", "The remaining notes are on the crystal's structure and ground state.", "Without spin–orbit coupling, a narrow gap in r²SCAN+rVV10 of a compound of Sb, Te, Hg or Tl can be too wide as well as too narrow.", "With spin–orbit coupling a gap in r²SCAN+rVV10 is usually too narrow, so it needn't be nearer the real one than the gap without."], "caution": "Some of these results are doubtful; see the notes after them.", "values": {"refractive_index_at_long_wavelengths": 2.81, "electronic_permittivity": 7.87, "refractive_index_at_589_nm": 3.5, "refractive_index_at_589_nm_by_polarisation": {"across c": 3.55, "along c": 3.39}, "birefringence_at_long_wavelengths": 0.08, "birefringence_at_589_nm": 0.163, "abbe_number": null, "onset_of_direct_absorption_at_1_per_μm_eV": 1.44, "onset_above_band_gap_eV": 0.07, "onset_of_direct_absorption_at_10_per_μm_eV": 2.24, "direct_absorption_at_589_nm_per_μm": 7.0, "efficiency_of_an_ideal_solar_cell_0.5_μm_thick_by_direct_absorption_percent": 30.2}, "structure": {"cell": {"a": 4.954, "c": 8.315}, "sites": [["K", "2g", 0, 0.5, 0.354], ["Ca", "1a", 0, 0, 0], ["Cd", "1b", 0.5, 0.5, 0], ["Sb", "2g", 0, 0.5, 0.7866]], "relaxed_in": "r²SCAN+rVV10", "starting_structure": "a calculated one from the Open Quantum Materials Database"}, "ground_state": {"method": "r²SCAN+rVV10", "program": "dft", "energy_above_hull_meV_per_atom": 0, "magnetic_order": "none"}, "notes_on_the_results": {"notes": ["Every transition is moved up by 0.24 eV, which makes the least direct gap 1.37 eV, as in HSE06. That is also its band gap.", "The transition across r²SCAN+rVV10's least direct gap, at Γ, is allowed: its Kane energy 2|p|²/m is 4.01 eV, as a mean over polarisations (6.0 across c and 0.00 along c). That is summed over the 2 transitions within about 0.03 eV of the lowest.", "Some polarisation reaches 1 per μm at 1.41 eV, and at 1.70 eV all of them do, a spread of 0.29 eV. By axis, it is first reached at 1.41 eV across c and 1.70 eV along c.", "Up to 8 eV, the mean ε₂, smoothed by 0.1 eV, has a peak of 13 at 4.0 eV.", "Light of 589 nm lies above the direct gap, so the index there is the real part of a complex one, which we haven't tested and which can change fast with the wavelength. The mean index rises by 0.2173 from 656 to 486 nm, for an Abbe number of 11.5, which doesn't count, since the crystal absorbs at or near those wavelengths.", "Sunlight (AM1.5G) offers 33.9 mA/cm² above the band gap of 1.37 eV, of which a film 500 nm thick on a mirror, with no reflection at its front, absorbs 30.5. With only the radiative loss of a perfect absorber with that gap, a film's efficiency would be 30.2%.", "Spin–orbit coupling, which is left out, narrows the least direct gap by 0.18 eV, and may move the onsets by as much. The absorption at 589 nm could then be much stronger."]}, "run_times": {"this_property": ["HSE06 single point with band energies (6 atoms, 72 k-points, bands at 3 k-points): 14 s on 16 vCPUs (Intel Xeon).", "r²SCAN+rVV10 single point with independent-particle optics (6 atoms, 96 k-points, 48-point k-mesh for the optics, 80 bands, k·p interpolation between the k-points): 20 s on 4 vCPUs (AMD EPYC).", "r²SCAN+rVV10 single point with independent-particle optics (6 atoms, 96 k-points, 1 k-point for the optics, 16 empty bands): 11 s on 4 vCPUs (AMD EPYC).", "Together these used 5.8 vCPU-minutes."]}}